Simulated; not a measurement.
{"formula": "TlAg2RhCl8", "space_group": "P2/m", "property": "Bader charges", "method": {"name": "r²SCAN+rVV10, with Bader's analysis of the density", "program": "our DFT code", "known_error": "In our tests on over 100 crystals, our DFT code's and VASP's mean charges of an element differed by 0.01 e in the median, and by about 0.3 e at most, in perchlorates, where our DFT code's match a calculation with all the electrons."}, "notes": ["Sites are numbered by element in the order of the structure's list, and are given only where an element's atoms differ by 0.05 e or more.", "A Bader charge is not an oxidation state: in a salt it's usually smaller, and in an alloy it also counts how the atoms share the space.", "Our own script averages the atoms' charges, and gives any maximum of the density on a bond between two like atoms of a non-metal or metalloid to those atoms.", "The values leave out spin–orbit coupling.", "The remaining notes are on the crystal's structure and ground state.", "r²SCAN+rVV10 puts Cu's and Ag's filled d levels too high, so such a compound's gap is typically 1 to 2 eV too narrow, and can close."], "caution": "The crystal's structure or ground state is in some doubt; see the notes after the results.", "structure": {"cell": {"a": 5.925, "b": 7.628, "c": 6.215, "beta": 92.55}, "sites": [["Tl", "1a", 0, 0, 0], ["Ag", "2l", 0.5, 0.2652, 0.5], ["Rh", "1b", 0, 0.5, 0], ["Cl", "2m", 0.2601, 0, 0.3392], ["Cl", "2n", 0.232, 0.5, 0.319], ["Cl", "4o", 0.2248, 0.2798, 0.855]], "relaxed_in": "r²SCAN+rVV10", "starting_structure": "a calculated one from the Alexandria database"}, "values": {"mean_charges_e": {"Tl": 1.32, "Ag": 0.68, "Rh": 1.02, "Cl": -0.46}, "charges_of_unlike_sites_e": {"Cl1": -0.52, "Cl2": -0.47, "Cl3": -0.43}, "mean_basin_volumes_Å3": {"Tl": 19.3, "Ag": 18.4, "Rh": 13.3, "Cl": 26.3}}, "ground_state": {"method": "r²SCAN+rVV10", "program": "our DFT code", "energy_above_hull_meV_per_atom": 30, "magnetic_order": "none"}, "notes_on_the_results": {"notes": ["The remaining notes are on the crystal's structure and ground state.", "The crystal's strongest bonds, judged by their lengths, formed layers before its relaxation, and now form a three-dimensional network."]}, "run_times": {"this_property": ["Our DFT code, r²SCAN+rVV10 single point with Bader charges (12 atoms, 144 k-points): 15 s on 16 vCPUs (Intel Xeon)."]}}